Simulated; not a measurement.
{"formula": "Ti2VSb", "space_group": "P4_2/mmc", "property": "altermagnetism and spin splitting", "method": {"name": "r²SCAN", "program": "dft", "known_error": "Its classing of a given order agreed with a second analysis for all 137 antiferromagnets in our tests, so it is as sure as the calculated order and structure."}, "notes": ["The values leave out spin–orbit coupling.", "The remaining notes are on the crystal's structure and ground state.", "r²SCAN can give a metal moments that are too large, or that the real one lacks, and can choose the wrong order."], "structure": {"cell": {"a": 5.12, "c": 5.175}, "sites": [["Ti", "4j", 0.2518, 0, 0], ["V", "2f", 0.5, 0.5, 0.25], ["Sb", "2c", 0, 0.5, 0]], "relaxed_in": "r²SCAN", "starting_structure": "a calculated one from the Open Quantum Materials Database"}, "values": {"is_altermagnet": false, "largest_spin_moment_within_a_sphere_μB": 1.79}, "ground_state": {"method": "r²SCAN", "program": "dft", "energy_above_hull_meV_per_atom": 34, "magnetic_order": "antiferromagnetic"}, "notes_on_the_results": {"notes": ["In the calculated order, spins are opposed in all of the V–V pairs at 2.59 Å. The real crystal's pattern can be another.", "It isn't an altermagnet, since a translation takes one spin's atoms to the other's, which makes the two spins' bands the same at every k-point. None of the orders that were searched is one."]}}